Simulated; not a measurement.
{"formula": "NaAlGe", "space_group": "P4/nmm", "property": "relaxed structure and ground state", "method": {"name": "LDA", "program": "dft", "in_general": "The crystal is relaxed with density functional theory in a plane-wave PAW code, using LDA, the local density approximation, with spin. DFT starts from a learned potential's guess (PET-MAD or PET-OMat) where that lies near the starting structure, and from the starting structure too where the guess goes far. A few collinear magnetic orders are tried wherever a moment survives, and the relaxation keeps the starting symmetry unless such an order lowers it. All this is at 0 K, for perfectly ordered crystals, without zero-point energy, spin–orbit coupling, a Hubbard U or long-range dispersion forces.", "caveats": ["Its PAW files were made for PBE, and in tests two programs' LDA formation energies typically differed by 0.01 eV per atom, and by 0.02 in oxides."]}, "values": {"volume_Å3_per_atom": 20.2, "density_g_per_cm3": 3.36, "formation_energy_eV_per_atom": -0.217, "band_gap_eV": 0.0, "magnetic_order": "none"}, "structure": {"origin_choice": 2, "cell": {"a": 4.098, "c": 7.217}, "sites": [["Na", "2c", 0.25, 0.25, 0.3625], ["Al", "2a", 0.75, 0.25, 0], ["Ge", "2c", 0.25, 0.25, 0.7827]], "relaxed_in": "LDA", "starting_structure": "a measured one from the Crystallography Open Database", "before_relaxation": {"space_group": "P4/nmm", "origin_choice": 2, "cell": {"a": 4.164, "c": 7.427}, "sites": [["Na", "2c", 0.25, 0.25, 0.382], ["Al", "2a", 0.75, 0.25, 0], ["Ge", "2c", 0.25, 0.25, 0.783]]}}, "measured": ["Measured at an unlisted temperature: a = 4.164 Å and c = 7.427 Å (Zeitschrift für Naturforschung B 34, 352, 1979; COD 7221266). The relaxed volume is 5.9% smaller. In the measured cell, the relaxed fractional coordinates put every atom within 0.15 Å of its measured place. One Na atom's 4 nearest Al in the measured crystal lie at a mean of 3.52 Å, and in the relaxed one the same atoms lie at a mean of 3.32 Å. One Na atom's 4 nearest Na in the measured crystal lie at a mean of 3.43 Å, and in the relaxed one the same atoms lie at a mean of 3.51 Å. Either the calculation or the measurement may be at fault, since published coordinates are often much less sure than the cell."], "notes_on_the_results": {"notes": ["Relaxed NaAlGe: space group P4/nmm, 6 atoms in the primitive cell, 20.20 Å³ per atom, 3.36 g/cm³", "Neighbours: Na has 5 Ge (1 at 3.03 and 4 at 3.08 Å), 4 Al at 3.32 Å and 4 Na at 3.51 Å. Al has 4 Ge at 2.58 Å, 4 Al at 2.90 Å and 4 Na at 3.32 Å. Ge has 4 Al at 2.58 Å and 5 Na (1 at 3.03 and 4 at 3.08 Å).", "DFT ends in this structure both from the starting structure and from a learned potential's guess.", "Formation energy: −0.217 eV per atom, from bcc Na (space group Im-3m), fcc Al (space group Fm-3m) and Ge (space group Fd-3m).", "Magnetism: no moments survive from a start with parallel spins.", "Band gap (LDA): none, as the valence and conduction bands overlap, by at least 0.27 eV. The density of states at the Fermi level, averaged over about 0.1 eV, is 0.16 per eV per atom."]}, "run_times": {"this_calculation": ["LDA single point, 5 runs (6 atoms): from 5 s (294 k-points, spin-polarised, light settings) to 12 s (720 k-points) on 4 vCPUs (AMD EPYC), summing to 36 s.", "LDA relaxation, 2 runs (6 atoms, 5 steps): 4 s (128 k-points) and 5 s (300 k-points) on 4 vCPUs (AMD EPYC).", "LDA single point with band energies, 3 runs (6 atoms, 384 k-points): from 7 s (bands at 29 k-points) to 13 s (bands at 186 k-points) on 4 vCPUs (AMD EPYC), summing to 27 s.", "LDA single point with band energies (6 atoms, 384 k-points, bands at 559 k-points): 4 s on 16 vCPUs (AMD EPYC).", "Together these used 5.9 vCPU-minutes."]}}